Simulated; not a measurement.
{"material": "amorphous SiO₂/largely crystalline HfO₂ with an oxide layer of 75% C and 25% Al", "family": "dipole layers between amorphous silica and largely crystalline hafnia", "design": {"dopant": "C", "codopant": "Al", "share": 25}, "added_cations_1e14_per_cm2": {"Al": 1.81, "C": 5.44}, "method": "Learned potentials made this structure. NEP89 quenched the two films, and PET-MAD relaxed them, and then, with every mass set to 25 u, melted the middle of the stack at 5000 K, held it at 3200 K for 4.5 ps, cooled it to 1400 K in 9 ps and then to 100 K, and relaxed it. r²SCAN at 500 eV (PAW, Γ point, dipole correction) then relaxed it for up to 12 steps, towards 0.12 eV/Å. Atoms tagged 0 stayed where the potentials put them, and those tagged 2 moved as one body. The undoped stacks' and crystalline oxides' values were calculated beforehand in the DFT code, with the same PAW files. A threshold shift is the vacuum step of a blank, which is the same stack with a layer of HfO₂, less this stack's. In trials with C alone, no chain of bonds joined the silica to the hafnia in 12 of 16 cells. The shift of such a cell is that of two separate faces with the oxide between them, and not of a bonded gate stack. About half of the carbon was free CO₂.", "check_against_measurements": "This method missed its check: for six elements, differences between mean shifts were 0.32 V off, where 0.25 was allowed and predicting no change gives 0.44. That supports a large change's direction, and not its size. The other quantities are unchecked. Measured with Al alone, in other stacks: +40 mV for each 10¹⁴/cm² (Suarez-Segovia et al., IEEE Electron Device Letters), and +0.12 V for 0.56 nm of its oxide (Zheng et al., IEEE Transactions on Electron Devices, 2022). No measured shift was compared for C.", "limits": "There is no silicon channel, gate metal or fixed charge, and the layer was put at the interface by hand. The potentials have no explicit long-range electrostatics. PET-MAD's energies favour large dipoles more than r²SCAN's do, so it probably exaggerates differences between layers. The slab's free faces can set its gap. The melt's height is fixed by an assumed volume for each oxide, which the added thickness mostly repeats.", "note": "This is one small glass. Its step scatters from glass to glass by 0.6 to 1.2 V, depending on the layer, so only the mean of many is a prediction. A state's shares are as the DFT code divides it among the atoms, and another division would give other shares.", "zero_of_the_shifts": "The blank only adds HfO₂ to HfO₂, which should shift nothing, yet its vacuum step lies 0.26 ± 0.05 V from that of the stack with no layer, for an unknown cause. So the zero of these shifts is unsure by about that much, and those from the blank were mostly more negative than the measured ones.", "threshold_shift_of_all_cells_V": {"mean": -0.354, "standard_error": 0.119, "cells": 121, "mean_from_the_stack_with_no_layer": -0.088}, "r2SCAN": {"vacuum_step_hafnia_less_silica_eV": -3.321, "slab_gap_eV": 2.743, "highest_filled_state_shares": {"O": 0.95, "Si": 0.04, "Hf": 0.0, "C": 0.0, "Al": 0.01}, "lowest_empty_state_shares": {"O": 0.4, "Si": 0.0, "Hf": 0.6, "C": 0.0, "Al": 0.0}, "threshold_shift_V": 2.294, "largest_force_left_eV_per_angstrom": 1.722, "dopants": {"Al": {"effective_coordination_number": 3.62, "oxygen_bond_angstrom": 1.72, "share_of_its_oxygens_on_Si": 0.43, "share_of_its_oxygens_on_Hf": 0.14}, "C": {"effective_coordination_number": 2.26, "oxygen_bond_angstrom": 1.198, "share_of_its_oxygens_on_Si": 0.07, "share_of_its_oxygens_on_Hf": 0.43}}, "Si_O_Si_bridges": 46, "oxygens_on_one_Si": 4, "O_O_bonds": 0}, "structure_from_the_learned_potentials": {"cell_angstrom": [10.5, 10.5, 30.0], "elements": "O Si O Si O O O O O O Si O Si O O O O Si O Si O O O Si O O Si O O O O Si Si Si O O Si O Si O O O O O O O Si Si Si O Si O Si Si O Si O O O O Si O Si Si O O O O O O Si O O Hf O O O O O O O Hf O O Hf O O Hf Hf Hf Hf O O O O O Hf O O O O O Hf O Hf Hf Hf O Hf O Hf Hf O O O Hf O Hf Hf O O O O Hf O O O O O O Hf O O Hf O O Hf O O Hf Hf O O O C O C Al O O O O Al C O O O O O O O O C O C C O", "tags": "10001100010110110101101110011001111100011100111000100111100001000000010011211212221112221112221121211221212112211211211221221222211222112112221111111111111111111111111", "positions_angstrom": [[1.099, 3.203, 10.299], [8.499, 0.38, 6.505], [6.005, 5.307, 8.097], [9.253, 5.872, 7.04], [6.524, 0.094, 12.201], [6.972, 3.891, 10.013], [2.183, 1.842, 8.286], [8.112, 10.235, 7.948], [0.698, 2.908, 6.365], [6.24, 9.038, 9.511], [9.8, 2.844, 7.213], [9.894, 6.035, 10.627], [0.98, 1.86, 9.388], [5.594, 0.103, 7.479], [2.867, 3.858, 12.075], [9.012, 0.907, 11.475], [1.512, 9.627, 7.954], [6.978, 8.114, 10.646], [10.091, 1.973, 8.549], [8.809, 6.941, 9.861], [4.367, 4.14, 9.856], [7.318, 10.379, 5.493], [6.87, 1.048, 9.798], [4.076, 4.736, 11.36], [3.935, 8.989, 12.078], [7.854, 5.862, 6.208], [1.434, 7.113, 6.191], [0.157, 9.755, 12.653], [2.675, 8.275, 9.922], [1.994, 0.681, 5.925], [9.397, 4.352, 7.579], [0.455, 8.24, 13.155], [0.063, 0.65, 11.8], [1.3, 3.383, 11.903], [2.536, 9.345, 15.23], [6.391, 7.962, 12.097], [5.011, 2.874, 6.29], [5.503, 6.865, 5.99], [4.252, 7.87, 5.998], [7.23, 6.57, 10.105], [1.748, 7.664, 12.406], [0.889, 0.581, 10.383], [9.069, 6.907, 8.304], [4.816, 9.271, 5.282], [8.632, 8.445, 10.499], [9.856, 7.024, 13.067], [6.982, 4.079, 11.646], [2.5, 8.381, 8.346], [2.096, 2.129, 6.681], [8.59, 2.023, 6.483], [3.07, 7.831, 11.439], [5.71, 4.23, 5.709], [5.738, 3.947, 8.974], [9.686, 5.627, 12.189], [8.196, 4.97, 12.306], [7.387, 1.122, 11.377], [0.346, 4.547, 12.54], [1.685, 7.072, 7.81], [0.053, 6.23, 6.072], [9.991, 10.393, 6.199], [1.025, 9.971, 6.424], [5.506, 4.592, 12.151], [6.66, 10.376, 8.661], [6.28, 5.552, 6.496], [3.852, 8.416, 7.465], [5.303, 1.534, 5.408], [3.381, 3.003, 6.256], [5.571, 2.79, 7.835], [1.128, 8.597, 5.596], [0.809, 1.94, 12.556], [5.718, 0.02, 5.856], [2.946, 6.941, 5.505], [1.191, 2.666, 20.982], [8.322, 9.46, 19.301], [6.422, 9.224, 22.898], [7.728, 3.215, 17.562], [2.814, 8.165, 18.989], [6.419, 3.977, 22.9], [10.094, 2.935, 19.07], [8.172, 3.651, 24.71], [8.171, 8.902, 24.711], [4.669, 5.091, 23.193], [4.909, 7.795, 20.291], [1.142, 0.107, 20.991], [9.956, 1.514, 20.585], [9.92, 9.225, 22.895], [1.178, 1.209, 24.658], [8.17, 10.34, 23.185], [1.213, 4.093, 19.543], [2.894, 1.496, 20.596], [8.381, 4.11, 19.292], [9.923, 1.25, 22.704], [4.672, 1.209, 24.657], [2.918, 3.978, 22.9], [6.45, 10.291, 19.209], [1.159, 7.909, 20.79], [4.672, 10.339, 23.186], [4.603, 0.118, 21.005], [1.169, 3.649, 24.718], [9.988, 5.413, 19.067], [7.515, 6.397, 16.057], [6.421, 6.501, 22.708], [2.92, 7.755, 24.29], [8.053, 2.574, 20.555], [2.92, 2.502, 24.285], [4.578, 4.068, 19.401], [9.921, 2.504, 24.286], [2.918, 5.386, 19.107], [1.145, 9.338, 19.248], [1.166, 8.902, 24.712], [1.17, 5.089, 23.193], [9.919, 6.805, 20.549], [4.724, 9.423, 17.243], [2.923, 1.255, 22.698], [8.239, 0.094, 21.029], [2.937, 6.811, 20.522], [4.666, 3.649, 24.714], [6.436, 6.532, 20.64], [4.443, 9.466, 19.113], [9.924, 3.974, 22.899], [8.164, 1.212, 24.655], [1.176, 5.411, 21.063], [1.177, 6.461, 24.662], [1.169, 10.341, 23.185], [7.99, 7.856, 20.541], [2.925, 6.505, 22.706], [2.919, 9.229, 22.903], [9.92, 6.501, 22.708], [8.172, 6.461, 24.663], [8.241, 5.341, 21.04], [6.352, 1.334, 20.565], [6.419, 1.251, 22.699], [4.672, 8.898, 24.711], [6.422, 7.753, 24.29], [4.152, 7.108, 15.825], [9.929, 0.2, 19.057], [9.921, 7.757, 24.287], [4.638, 5.348, 21.053], [9.924, 8.177, 19.0], [6.419, 2.504, 24.283], [8.172, 5.091, 23.19], [4.671, 6.458, 24.667], [2.808, 0.202, 19.05], [4.709, 2.647, 20.819], [3.693, 6.24, 15.191], [3.469, 2.246, 15.728], [7.329, 7.078, 16.959], [4.245, 9.237, 15.644], [7.191, 2.558, 12.11], [0.554, 8.424, 14.864], [6.432, 5.147, 19.14], [9.366, 0.865, 15.497], [5.515, 9.312, 12.754], [6.68, 2.45, 17.534], [7.129, 7.74, 17.901], [3.666, 6.306, 11.346], [1.032, 9.215, 16.894], [5.384, 9.357, 14.461], [2.852, 2.919, 19.061], [5.956, 2.485, 18.718], [3.233, 5.367, 14.609], [4.422, 3.972, 16.947], [8.835, 0.158, 16.222], [8.311, 9.917, 16.963], [3.974, 3.078, 16.33], [1.386, 9.018, 15.715], [6.307, 1.768, 16.616]]}, "structure_after_r2SCAN": {"cell_angstrom": [10.5, 10.5, 30.0], "elements": "O Si O Si O O O O O O Si O Si O O O O Si O Si O O O Si O O Si O O O O Si Si Si O O Si O Si O O O O O O O Si Si Si O Si O Si Si O Si O O O O Si O Si Si O O O O O O Si O O Hf O O O O O O O Hf O O Hf O O Hf Hf Hf Hf O O O O O Hf O O O O O Hf O Hf Hf Hf O Hf O Hf Hf O O O Hf O Hf Hf O O O O Hf O O O O O O Hf O O Hf O O Hf O O Hf Hf O O O C O C Al O O O O Al C O O O O O O O O C O C C O", "tags": "10001100010110110101101110011001111100011100111000100111100001000000010011211212221112221112221121211221212112211211211221221222211222112112221111111111111111111111111", "positions_angstrom": [[1.102, 3.169, 10.302], [8.499, 0.38, 6.505], [6.005, 5.307, 8.097], [9.253, 5.872, 7.04], [6.469, 0.072, 12.188], [6.954, 3.87, 10.033], [2.183, 1.842, 8.286], [8.112, 10.235, 7.948], [0.698, 2.908, 6.365], [6.266, 9.036, 9.528], [9.8, 2.844, 7.213], [9.848, 5.923, 10.584], [0.976, 1.842, 9.37], [5.594, 0.103, 7.479], [2.855, 3.803, 12.093], [8.978, 0.872, 11.495], [1.512, 9.627, 7.954], [6.998, 8.101, 10.652], [10.091, 1.973, 8.549], [8.794, 6.896, 9.852], [4.358, 4.116, 9.855], [7.318, 10.379, 5.493], [6.859, 1.046, 9.803], [4.056, 4.676, 11.356], [3.882, 8.903, 12.152], [7.854, 5.862, 6.208], [1.434, 7.113, 6.191], [0.141, 9.683, 12.578], [2.704, 8.25, 9.923], [1.994, 0.681, 5.925], [9.397, 4.352, 7.579], [0.386, 8.157, 13.026], [0.035, 0.609, 11.765], [1.29, 3.319, 11.897], [2.33, 9.417, 15.246], [6.387, 7.958, 12.097], [5.011, 2.874, 6.29], [5.503, 6.865, 5.99], [4.252, 7.87, 5.998], [7.215, 6.555, 10.11], [1.698, 7.562, 12.337], [0.859, 0.553, 10.356], [9.069, 6.907, 8.304], [4.816, 9.271, 5.282], [8.659, 8.389, 10.531], [9.798, 6.939, 12.991], [6.945, 4.026, 11.66], [2.5, 8.381, 8.346], [2.096, 2.129, 6.681], [8.59, 2.023, 6.483], [3.057, 7.769, 11.425], [5.71, 4.23, 5.709], [5.738, 3.947, 8.974], [9.646, 5.53, 12.142], [8.158, 4.906, 12.321], [7.354, 1.093, 11.379], [0.31, 4.469, 12.522], [1.685, 7.072, 7.81], [0.053, 6.23, 6.072], [9.991, 10.393, 6.199], [1.025, 9.971, 6.424], [5.472, 4.54, 12.168], [6.66, 10.376, 8.661], [6.28, 5.552, 6.496], [3.852, 8.416, 7.465], [5.303, 1.534, 5.408], [3.381, 3.003, 6.256], [5.571, 2.79, 7.835], [1.128, 8.597, 5.596], [0.8, 1.874, 12.549], [5.718, 0.02, 5.856], [2.946, 6.941, 5.505], [0.688, 2.194, 20.654], [7.828, 9.004, 18.945], [5.914, 8.759, 22.586], [7.205, 2.682, 17.263], [2.299, 7.687, 18.727], [5.912, 3.512, 22.587], [9.571, 2.467, 18.765], [7.665, 3.186, 24.398], [7.664, 8.437, 24.399], [4.162, 4.626, 22.881], [4.398, 7.318, 20.032], [0.654, -0.351, 20.682], [9.438, 1.052, 20.267], [9.413, 8.76, 22.582], [0.671, 0.744, 24.346], [7.663, 9.875, 22.873], [0.702, 3.616, 19.21], [2.412, 1.026, 20.279], [7.856, 3.631, 18.97], [9.416, 0.785, 22.392], [4.165, 0.744, 24.345], [2.41, 3.513, 22.588], [5.939, 9.82, 18.88], [0.638, 7.426, 20.506], [4.165, 9.874, 22.874], [4.12, -0.361, 20.716], [0.661, 3.184, 24.406], [9.458, 4.944, 18.757], [6.73, 6.243, 15.435], [5.914, 6.036, 22.396], [2.413, 7.29, 23.977], [7.536, 2.109, 20.244], [2.413, 2.037, 23.973], [4.065, 3.6, 19.08], [9.414, 2.039, 23.974], [2.407, 4.914, 18.809], [0.661, 8.89, 18.964], [0.659, 8.437, 24.4], [0.663, 4.624, 22.88], [9.406, 6.343, 20.224], [4.319, 8.525, 16.998], [2.416, 0.79, 22.385], [7.725, -0.382, 20.708], [2.414, 6.328, 20.228], [4.159, 3.184, 24.401], [5.932, 6.056, 20.326], [3.976, 8.925, 18.808], [9.416, 3.509, 22.587], [7.656, 0.747, 24.343], [0.66, 4.926, 20.747], [0.67, 5.996, 24.349], [0.662, 9.876, 22.872], [7.474, 7.385, 20.179], [2.418, 6.04, 22.393], [2.412, 8.764, 22.591], [9.413, 6.036, 22.396], [7.665, 5.996, 24.351], [7.722, 4.867, 20.73], [5.839, 0.852, 20.247], [5.912, 0.786, 22.387], [4.165, 8.433, 24.399], [5.914, 7.288, 23.978], [3.655, 7.037, 14.833], [9.424, -0.256, 18.76], [9.414, 7.292, 23.975], [4.139, 4.869, 20.744], [9.447, 7.73, 18.692], [5.911, 2.038, 23.971], [7.665, 4.626, 22.878], [4.164, 5.993, 24.355], [2.387, -0.28, 18.755], [4.203, 2.18, 20.519], [2.972, 6.102, 14.668], [2.91, 2.134, 15.263], [6.77, 6.783, 16.433], [4.022, 8.968, 15.39], [7.146, 2.513, 12.143], [0.509, 8.259, 14.713], [5.922, 4.677, 18.819], [8.365, 0.438, 14.871], [5.485, 9.283, 12.753], [6.107, 1.996, 17.211], [6.849, 7.25, 17.515], [3.649, 6.246, 11.374], [0.728, 8.987, 16.756], [5.329, 9.365, 14.472], [2.354, 2.443, 18.748], [5.413, 2.005, 18.414], [2.301, 5.173, 14.542], [3.942, 3.672, 16.673], [8.017, -0.207, 15.758], [7.703, 9.61, 16.666], [3.444, 2.869, 15.962], [1.203, 8.905, 15.6], [5.659, 1.396, 16.266]]}, "run_times": ["melt and quench of 2 cells with the learned potential PET-MAD, 64 runs (167 atoms): 2,160 to 5,905 s each on 4 vCPUs (AMD EPYC, Intel Xeon).", "r²SCAN relaxation, 125 runs (167 atoms): 148 to 845 s each on 16 vCPUs (AMD EPYC, Intel Xeon).", "HSE06 single point, 4 runs (167 atoms): 375 to 515 s each on 16 vCPUs (AMD EPYC)."]}